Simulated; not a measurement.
{"formula": "Ba6Sr7", "space_group": "R-3m", "property": "Bader charges", "method": {"name": "r²SCAN, with Bader's analysis of the density", "program": "our DFT code", "known_error": "In our tests on over 100 crystals, our DFT code's and VASP's mean charges of an element differed by 0.01 e in the median, and by about 0.3 e at most, in perchlorates, where our DFT code's match a calculation with all the electrons."}, "notes": ["Sites are numbered by element in the order of the structure's list, and are given only where an element's atoms differ by 0.05 e or more.", "A Bader charge is not an oxidation state: in a salt it's usually smaller, and in an alloy it also counts how the atoms share the space.", "Our own script averages the atoms' charges, and gives any maximum of the density on a bond between two like atoms of a non-metal or metalloid to those atoms."], "caution": "Some of these results are doubtful; see the notes after them.", "values": {"mean_charges_e": null}, "structure": {"cell": {"a": 8.176, "c": 43.765}, "sites": [["Ba", "6c", 0, 0, 0.1678], ["Ba", "6c", 0, 0, 0.3504], ["Ba", "6c", 0, 0, 0.4534], ["Sr", "3a", 0, 0, 0], ["Sr", "18h", 0.166, 0.834, 0.7437]], "relaxed_in": "r²SCAN", "starting_structure": "a calculated one from the Alexandria database"}, "ground_state": {"method": "r²SCAN", "program": "our DFT code", "energy_above_hull_meV_per_atom": 20, "magnetic_order": "ferromagnetic", "kind_of_order_is_decided_in_this_method": false}, "notes_on_the_results": {"notes": ["A run for this analysis departs from the ground state's: a moment differs by 0.17 μB. So one of the two isn't converged, or they are in different states. For that reason its figures, which follow, don't count as the crystal's values.", "Bader charges, in e, as each element's mean: Ba +0.49.", "The density has maxima away from the nuclei, whose 0.92 electrons per formula unit belong to no atom.", "Some are so faint that a small change of the density could remove them. Sr has −0.29 e with them and about −0.42 without, so its charge is not settled.", "Where an element's atoms differ, their charges by site are: Ba1 +0.53, Ba2 +0.75 and Ba3 +0.20.", "The atoms' regions have mean volumes, in Å³, of: Ba 59.3 and Sr 67.0. They leave out 2% of the cell, where the density is under 0.001 electrons per bohr³ or belongs to no atom.", "The remaining notes are on the crystal's structure and ground state.", "The magnetic order is undecided, since no other order was obtained on this structure. DFT often gives a metal weak moments that the real one lacks, so this one's may not be real.", "A distortion to a lower symmetry shifts atoms by up to 0.10 Å, which is averaged out in the structure that is given."]}, "run_times": {"this_property": ["Our DFT code, r²SCAN single point with Bader charges (13 atoms, 196 k-points, spin-polarised): 19 min on 16 vCPUs (AMD EPYC)."]}}